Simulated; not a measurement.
{"formula": "Tl3Bi3TiS8", "space_group": "R-3m", "property": "Bader charges", "method": {"name": "r²SCAN+rVV10, with Bader's analysis of the density", "program": "our DFT code", "known_error": "In our tests on over 100 crystals, our DFT code's and VASP's mean charges of an element differed by 0.01 e in the median, and by about 0.3 e at most, in perchlorates, where our DFT code's match a calculation with all the electrons."}, "notes": ["A Bader charge is not an oxidation state: in a salt it's usually smaller, and in an alloy it also counts how the atoms share the space.", "Our own script averages the atoms' charges, and gives any maximum of the density on a bond between two like atoms of a non-metal or metalloid to those atoms.", "The values leave out spin–orbit coupling.", "The remaining notes are on the crystal's structure and ground state.", "The ground state's two gaps alone don't show whether spin–orbit coupling has inverted the bands.", "Without spin–orbit coupling, the gap in r²SCAN+rVV10 of a compound of Pb, Bi or Po can be far wider than the real one, as it is in PbTe and Bi₂Te₃.", "With spin–orbit coupling a gap in r²SCAN+rVV10 is usually too narrow, unless the bands are inverted, so it needn't be nearer the real one than the gap without."], "values": {"mean_charges_e": {"Tl": 0.64, "Bi": 1.37, "Ti": 1.88, "S": -0.99}, "mean_basin_volumes_Å3": {"Tl": 29.9, "Bi": 21.8, "Ti": 9.4, "S": 28.2}}, "structure": {"cell": {"a": 7.909, "c": 22.34}, "sites": [["Tl", "9d", 0.5, 0, 0.5], ["Bi", "9e", 0.5, 0, 0], ["Ti", "3a", 0, 0, 0], ["S", "6c", 0, 0, 0.2613], ["S", "18h", 0.149, 0.851, 0.0641]], "relaxed_in": "r²SCAN+rVV10", "starting_structure": "a calculated one from the Alexandria database"}, "ground_state": {"method": "r²SCAN+rVV10", "program": "our DFT code", "energy_above_hull_meV_per_atom": 31, "magnetic_order": "none"}, "notes_on_the_results": {"notes": ["The basins leave out 3% of the cell, where the density is under 0.001 electrons per bohr³."]}, "run_times": {"this_property": ["Our DFT code, r²SCAN+rVV10 single point with Bader charges (15 atoms, 100 k-points): 66 s on 4 vCPUs (Intel Xeon)."]}}